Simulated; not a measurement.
{"material": "I4/mmm MoSi₂(101) on P6₃/mmc PdTe(10-10)", "family": "joints between two conductors", "design": {"substrate": "PdTe", "film": "MoSi2", "fit": 1}, "method": "One abrupt interface between two stoichiometric slabs in vacuum, at 0 K, with the film strained to the substrate. Each crystal was relaxed beforehand in r²SCAN+rVV10 in VASP. The learned potential PET-MAD ranked its faces and endings, and with D3 chose the arrangement, and but for a ferromagnet set the film's thinning and inner displacements and each slab's far face, which DFT holds as they are. r²SCAN+rVV10 in our DFT code (PAW, 480 eV, dipole correction) relaxed up to 6 Å on each side of the interface, and the same atoms of each slab alone, for up to three pairs of endings. The values are those of the pair with the highest work of separation less what its two cuts cost in the potential.", "check_against_measurements": {"summary": "The works were compared with published values for 30 pairs. The 6 pairs of solid elements, whose values rest on estimated surface energies, were 0.27 J/m² off (root mean square), but the 24 of a metal on a carbide, nitride or boride, mostly measured as liquid drops and then raised by 28% (the median by which the solid metals' calculated surface energies exceed their liquids' measured surface tensions), were 1.3 J/m² too high on average, and their differences hardly beat predicting none (1.15 against 1.26 J/m²). The work functions of 41 faces, nearly all of elements, were 0.31 eV off, and 0.11 eV too low on average. Works between other compounds, and the distance, are unchecked. About a fifth of the library was added after this comparison: most of its magnets, ordered alloys and semimetals, every crystal of over 24 atoms, and those with Pr, Nd or a noble gas.", "properties": {"work of separation": {"bar": "missed, with an error in a change of 1.18 J/m², against a bar of 0.45 and 1.44 for predicting no change", "least_change_taken_as_resolved": "1.45 J/m²"}, "contact potential": {"bar": "missed, with an error in a change of 0.41 eV, against a bar of 0.30 and 0.82 for predicting no change", "least_change_taken_as_resolved": "0.45 eV"}}}, "warnings": ["Nothing tests whether the two crystals would react, or whether this interface could be grown. Other faces, endings or oxygen contents can give very different values."], "caution": "Some of these results are doubtful; see the notes after them.", "substrate": {"formula": "PdTe", "space_group": "P6_3/mmc", "lattice_lengths_A": [4.17, 4.17, 5.708], "face": "(10-10)", "cells_in_the_ending": 1, "outer_planes_before_relaxing": "Te, Pd₂ at 1.2 Å, Te at 2.4 Å", "bare_work_function_eV": 4.97}, "film": {"formula": "MoSi2", "space_group": "I4/mmm", "lattice_lengths_A": [3.198, 3.198, 7.817], "face": "(101)", "cells_in_the_ending": 1, "outer_planes_before_relaxing": "Si, Mo at 1.0 Å, Si at 2.0 Å, Si at 3.0 Å", "bare_work_function_eV": 5.14}, "fit": "7 cells of MoSi₂(101) on 4 of PdTe(10-10), with [10-1] along [1-210], in 95.2 Å² and 148 atoms; the film is strained by +2.0% and −1.3% in the plane and −0.2% along its normal", "values": {"work_of_separation_J_per_m2": 1.85, "shortest_distance_across_A": 2.35, "contact_potential_eV": 0.17}, "standard_errors": {}, "definitions": {"work_of_separation_J_per_m2": "The energy to part the interface into two relaxed slabs, with the film still strained.", "shortest_distance_across_A": "The shortest distance between an atom of the substrate and one of the film.", "contact_potential_eV": "The film's work function less the substrate's, on the bare faces that join."}, "search": ["the learned potential PET-MAD, with D3's dispersion, relaxed 32 placings, and has a work of separation of 2.07 J/m² for this one", "PdTe ends, before relaxing and in one cell of its face, in Te, Pd₂ at 1.2 Å, Te at 2.4 Å", "MoSi₂ ends, before relaxing and in one cell of its face, in Si, Mo at 1.0 Å, Si at 2.0 Å, Si at 3.0 Å"], "other_endings": [], "bonding": "shortest distance across 2.35 Å (Si–Pd, the film's atom first); contacts within 1.17 times their covalent radii and 0.7 Å of both atoms' shortest: Si–Pd 12.6 per nm² at 2.35–2.84 Å, Si–Te 2.1 per nm² at 2.75–2.86 Å, Mo–Te 5.3 per nm² at 2.78–2.85 Å, Mo–Pd 4.2 per nm² at 2.88–3.07 Å", "structure": {"cell_A": [[-8.34, 0.0, 0.0], [-4.17, -11.417, 0.0], [0.0, 0.0, 38.4]], "symbols": "Te Pd Pd Te Te Pd Pd Te Te Pd Pd Te Te Pd Pd Te Te Pd Pd Te Te Pd Pd Te Te Pd Pd Te Te Pd Pd Te Te Pd Pd Te Te Pd Pd Te Te Pd Pd Te Te Pd Pd Te Te Pd Pd Te Te Pd Pd Te Te Pd Pd Te Te Pd Pd Te Si Mo Si Si Mo Si Si Mo Si Si Mo Si Si Mo Si Si Mo Si Si Mo Si Si Mo Si Si Mo Si Si Mo Si Si Mo Si Si Mo Si Si Mo Si Si Mo Si Si Mo Si Si Mo Si Si Mo Si Si Mo Si Si Mo Si Si Mo Si Si Mo Si Si Mo Si Si Mo Si Si Mo Si Si Mo Si Si Mo Si Si Mo Si Si Mo Si", "substrate_atoms": 64, "positions_from_the_learned_potential_A": [[-8.33, -4.29, 6.65], [-6.25, -5.7, 7.85], [-6.25, -2.89, 7.85], [-4.16, -1.44, 8.87], [-6.25, -4.29, 10.25], [-8.34, -5.72, 11.37], [-8.34, -2.85, 11.38], [-6.26, -1.43, 12.57], [-8.34, -4.28, 13.78], [-6.32, -5.72, 15.01], [-6.25, -2.88, 15.06], [-4.2, -1.33, 16.18], [-6.23, -4.42, 17.41], [-7.85, -5.57, 19.43], [-8.44, -2.99, 18.68], [-6.15, -1.77, 19.52], [-4.16, -4.29, 6.65], [-10.42, -5.7, 7.85], [-2.08, -2.89, 7.85], [-8.34, -1.44, 8.87], [-2.08, -4.29, 10.25], [-4.17, -5.72, 11.37], [-4.17, -2.85, 11.38], [-2.08, -1.43, 12.57], [-4.17, -4.28, 13.78], [-10.33, -5.73, 14.94], [-2.15, -2.81, 14.97], [-8.37, -1.52, 16.17], [-2.0, -4.25, 17.22], [-3.98, -5.7, 18.42], [-3.09, -3.47, 19.59], [-1.97, -1.08, 19.52], [-8.33, -10.0, 6.65], [-6.25, -11.41, 7.85], [-6.25, -8.6, 7.85], [-4.16, -7.15, 8.87], [-6.25, -10.0, 10.25], [-4.17, -0.01, 11.37], [-8.34, -8.56, 11.38], [-6.26, -7.14, 12.57], [-8.34, -9.99, 13.78], [-6.25, -11.39, 15.06], [-6.32, -8.55, 15.01], [-4.15, -7.13, 16.06], [-6.22, -9.86, 17.41], [-8.44, -11.3, 18.7], [-7.85, -8.72, 19.43], [-5.78, -7.15, 19.83], [-4.16, -10.0, 6.65], [-10.42, -11.41, 7.85], [-10.42, -8.6, 7.85], [-8.34, -7.15, 8.87], [-10.42, -10.0, 10.25], [-8.34, -0.01, 11.37], [-4.17, -8.56, 11.38], [-10.43, -7.14, 12.57], [-4.17, -9.99, 13.78], [-6.31, -0.04, 14.97], [-10.34, -8.54, 14.94], [-8.29, -7.14, 16.2], [-10.33, -10.03, 17.23], [-11.46, -10.81, 19.58], [-3.97, -8.57, 18.4], [-10.21, -7.14, 19.45], [-5.24, -8.77, 31.75], [-11.17, -8.77, 30.89], [-4.57, -7.14, 29.98], [-10.53, -7.14, 29.01], [-3.96, -8.77, 27.99], [-5.74, -7.14, 27.03], [-3.37, -7.14, 26.05], [-5.16, -8.76, 25.07], [-11.1, -8.77, 24.07], [-4.54, -7.14, 23.08], [-10.48, -10.41, 22.25], [-3.83, -8.93, 21.1], [-9.41, -7.14, 31.75], [-7.0, -7.14, 30.89], [-8.74, -5.51, 29.98], [-6.36, -5.51, 29.01], [-8.13, -7.14, 27.99], [-9.91, -5.51, 27.03], [-7.54, -5.52, 26.05], [-9.32, -7.14, 25.07], [-6.92, -7.14, 24.04], [-8.74, -5.48, 23.11], [-6.33, -8.74, 22.12], [-8.19, -7.15, 21.35], [-5.24, -5.51, 31.75], [-2.83, -5.51, 30.89], [-4.57, -3.88, 29.98], [-2.19, -3.88, 29.01], [-3.96, -5.51, 27.99], [-5.74, -3.88, 27.03], [-3.37, -3.89, 26.06], [-5.16, -5.52, 25.07], [-2.76, -5.51, 24.07], [-4.58, -3.95, 23.12], [-10.54, -7.14, 22.18], [-3.82, -5.36, 21.09], [-9.41, -3.88, 31.75], [-7.0, -3.88, 30.89], [-8.74, -2.25, 29.98], [-6.36, -2.25, 29.01], [-8.13, -3.88, 27.99], [-1.57, -2.25, 27.03], [-7.54, -2.25, 26.06], [-9.32, -3.89, 25.09], [-6.93, -3.9, 24.08], [-8.72, -2.3, 23.13], [-6.33, -5.56, 22.12], [-8.11, -3.86, 21.11], [-5.24, -2.25, 31.75], [-2.83, -2.25, 30.89], [-4.57, -0.62, 29.98], [-2.19, -0.61, 29.01], [-3.96, -2.25, 27.99], [-5.74, -0.62, 27.03], [-3.37, -0.62, 26.06], [-5.15, -2.25, 25.09], [-2.76, -2.25, 24.1], [-4.55, -0.57, 23.13], [-2.14, -3.88, 22.25], [-3.89, -2.29, 21.44], [-1.07, -0.62, 31.75], [-7.0, -0.62, 30.89], [-4.57, -10.4, 29.98], [-10.53, -10.4, 29.01], [-8.13, -0.62, 27.99], [-5.74, -10.4, 27.03], [-11.71, -10.4, 26.06], [-0.98, -0.62, 25.09], [-6.93, -0.62, 24.1], [-4.58, -10.34, 23.12], [-6.32, -2.26, 22.23], [-8.06, -0.59, 21.44], [-9.41, -10.4, 31.75], [-7.0, -10.4, 30.89], [-8.74, -8.77, 29.98], [-6.36, -8.77, 29.01], [-8.13, -10.4, 27.99], [-9.91, -8.77, 27.03], [-7.54, -8.76, 26.05], [-9.32, -10.4, 25.09], [-6.93, -10.39, 24.08], [-8.74, -8.81, 23.11], [-2.15, -0.61, 22.23], [-8.11, -10.43, 21.11]], "relaxed_positions_A": [[-8.33, -4.29, 6.65], [-6.25, -5.7, 7.85], [-6.25, -2.89, 7.85], [-4.16, -1.44, 8.87], [-6.25, -4.29, 10.25], [-8.34, -5.72, 11.37], [-8.34, -2.85, 11.38], [-6.26, -1.43, 12.57], [-8.34, -4.28, 13.78], [-6.36, -5.72, 15.0], [-6.22, -2.9, 15.04], [-4.16, -1.35, 16.16], [-6.2, -4.42, 17.43], [-7.79, -5.57, 19.45], [-8.32, -2.97, 18.65], [-6.07, -1.74, 19.53], [-4.16, -4.29, 6.65], [-10.42, -5.7, 7.85], [-2.08, -2.89, 7.85], [-8.34, -1.44, 8.87], [-2.08, -4.29, 10.25], [-4.17, -5.72, 11.37], [-4.17, -2.85, 11.38], [-2.08, -1.43, 12.57], [-4.17, -4.28, 13.78], [-10.35, -5.71, 14.98], [-2.13, -2.81, 14.95], [-8.34, -1.5, 16.14], [-1.99, -4.18, 17.27], [-3.95, -5.72, 18.36], [-3.16, -3.49, 19.61], [-1.89, -1.13, 19.52], [-8.33, -10.0, 6.65], [-6.25, -11.41, 7.85], [-6.25, -8.6, 7.85], [-4.16, -7.15, 8.87], [-6.25, -10.0, 10.25], [-4.17, -0.01, 11.37], [-8.34, -8.56, 11.38], [-6.26, -7.14, 12.57], [-8.34, -9.99, 13.78], [-6.24, -11.37, 15.06], [-6.34, -8.55, 15.01], [-4.15, -7.13, 16.03], [-6.21, -9.86, 17.43], [-8.35, -11.32, 18.71], [-7.78, -8.72, 19.44], [-5.74, -7.14, 19.88], [-4.16, -10.0, 6.65], [-10.42, -11.41, 7.85], [-10.42, -8.6, 7.85], [-8.34, -7.15, 8.87], [-10.42, -10.0, 10.25], [-8.34, -0.01, 11.37], [-4.17, -8.56, 11.38], [-10.43, -7.14, 12.57], [-4.17, -9.99, 13.78], [-6.28, -0.05, 14.95], [-10.36, -8.56, 14.97], [-8.34, -7.14, 16.19], [-10.32, -10.08, 17.27], [-11.5, -10.79, 19.61], [-3.94, -8.56, 18.35], [-10.15, -7.12, 19.46], [-5.29, -8.78, 31.8], [-11.21, -8.78, 30.94], [-4.61, -7.15, 30.03], [-10.58, -7.14, 29.06], [-4.01, -8.78, 28.04], [-5.78, -7.15, 27.08], [-3.41, -7.15, 26.09], [-5.19, -8.77, 25.12], [-11.13, -8.78, 24.11], [-4.57, -7.15, 23.13], [-10.48, -10.42, 22.29], [-3.83, -8.95, 21.17], [-9.46, -7.15, 31.8], [-7.04, -7.15, 30.94], [-8.78, -5.52, 30.03], [-6.41, -5.51, 29.06], [-8.18, -7.15, 28.04], [-9.95, -5.51, 27.08], [-7.58, -5.52, 26.09], [-9.35, -7.14, 25.11], [-6.95, -7.15, 24.07], [-8.76, -5.49, 23.13], [-6.35, -8.75, 22.16], [-8.17, -7.15, 21.37], [-5.29, -5.52, 31.8], [-2.87, -5.52, 30.94], [-4.61, -3.88, 30.03], [-2.24, -3.88, 29.06], [-4.01, -5.52, 28.04], [-5.78, -3.88, 27.08], [-3.41, -3.89, 26.1], [-5.18, -5.52, 25.12], [-2.79, -5.51, 24.11], [-4.6, -3.94, 23.16], [-10.56, -7.15, 22.2], [-3.82, -5.34, 21.17], [-9.46, -3.88, 31.8], [-7.04, -3.88, 30.94], [-8.78, -2.25, 30.03], [-6.41, -2.25, 29.06], [-8.18, -3.88, 28.04], [-1.61, -2.25, 27.08], [-7.58, -2.25, 26.1], [-9.35, -3.89, 25.15], [-6.95, -3.89, 24.12], [-8.74, -2.29, 23.16], [-6.34, -5.55, 22.15], [-8.1, -3.88, 21.17], [-5.29, -2.25, 31.8], [-2.87, -2.25, 30.94], [-4.61, -0.62, 30.03], [-2.24, -0.62, 29.06], [-4.01, -2.25, 28.04], [-5.78, -0.62, 27.08], [-3.41, -0.62, 26.1], [-5.18, -2.26, 25.13], [-2.78, -2.25, 24.13], [-4.57, -0.58, 23.16], [-2.14, -3.87, 22.29], [-3.89, -2.29, 21.49], [-1.12, -0.62, 31.8], [-7.04, -0.62, 30.94], [-4.61, -10.41, 30.03], [-10.58, -10.41, 29.06], [-8.18, -0.62, 28.04], [-5.78, -10.41, 27.08], [-11.75, -10.4, 26.1], [-1.01, -0.62, 25.14], [-6.95, -0.62, 24.13], [-4.6, -10.35, 23.16], [-6.34, -2.25, 22.26], [-8.06, -0.59, 21.48], [-9.46, -10.41, 31.8], [-7.04, -10.41, 30.94], [-8.78, -8.78, 30.03], [-6.41, -8.77, 29.06], [-8.18, -10.41, 28.04], [-9.95, -8.78, 27.08], [-7.58, -8.77, 26.09], [-9.35, -10.4, 25.15], [-6.95, -10.4, 24.12], [-8.76, -8.8, 23.14], [-2.17, -0.63, 22.26], [-8.1, -10.42, 21.18]], "largest_force_eV_per_A": 0.043}, "notes_on_the_results": {"warnings": ["The interface has rearranged, moving an atom of Pd in PdTe by 1.6 Å. The work includes that, and another search could end elsewhere."]}, "run_times": ["structure search with the learned potential PET-MAD and D3 (148 atoms): 351 s on 16 vCPUs (AMD EPYC).", "r²SCAN+rVV10 relaxation of a slab in our DFT code, 3 runs (64 to 148 atoms): 41 to 261 s each on 16 vCPUs (AMD EPYC).", "r²SCAN+rVV10 single point of a slab in our DFT code, 3 runs (64 to 148 atoms): 54 to 318 s each on 16 vCPUs (AMD EPYC)."]}